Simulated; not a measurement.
{"formula": "La2CuHfS5", "space_group": "Cmc2_1", "property": "band gap", "method": {"name": "HSE06, without phonons or spin–orbit coupling", "program": "dft", "known_error": "In our tests HSE06 closed several narrow gaps, of up to 0.3 eV, and an optical one of 0.75 eV. A zero can also be false where the real crystal has a lower symmetry."}, "notes": ["The calculation keeps the crystal's symmetry, so it could miss a gap that needs orbitals or charges to order, or atoms to pair."], "values": {"band_gap_eV": 0.0}, "structure": {"cell": {"a": 3.875, "b": 16.635, "c": 11.738}, "sites": [["La", "4a", 0, 0.117, 0], ["La", "4a", 0, 0.1244, 0.3737], ["Cu", "4a", 0, 0.4384, 0.2576], ["Hf", "4a", 0, 0.1884, 0.6791], ["S", "4a", 0, 0.042, 0.6573], ["S", "4a", 0, 0.2964, 0.0301], ["S", "4a", 0, 0.3064, 0.3293], ["S", "4a", 0, 0.3464, 0.6845], ["S", "4a", 0, 0.4971, 0.9274]], "relaxed_in": "r²SCAN", "starting_structure": "a calculated one from the Alexandria database"}, "ground_state": {"method": "r²SCAN", "program": "dft", "energy_above_hull_meV_per_atom": 76, "band_gap_eV": 0.0, "band_gap_with_spin_orbit_eV": 0.0, "magnetic_order": "none"}, "run_times": {"this_property": ["HSE06 single point with band energies (18 atoms, 81 k-points, bands at 11 k-points): 82 s on 32 vCPUs (Intel Xeon).", "HSE06 single point (18 atoms, 81 k-points): 39 s on 32 vCPUs (Intel Xeon).", "Together these used 65 vCPU-minutes."]}}